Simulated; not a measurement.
{"formula": "GaSbO4", "space_group": "Cmmm", "property": "lattice thermal conductivity", "of": {"temperature_K": 300}, "method": {"name": "the phonons' Boltzmann equation with three-phonon, four-phonon and isotope scattering, and wave-like tunnelling between branches, on forces from r²SCAN", "program": "The DFT code, phono3py 4.13 and FourPhonon 1.3, with our own scripts for the force constants", "known_error": "In our test of r²SCAN near 300 K on 44 crystals that are bonded in three dimensions, it lay typically 13% above single crystals' measured values and 50% above polycrystals', and one in ten was off by a factor of 2."}, "notes": ["The conductivity is a mean over directions, for the perfect lattice as it is at 0 K, whether or not that survives to this temperature.", "The force constants were fitted to the forces in 156 randomly displaced supercells, with Born charges found by perturbation theory with r²SCAN.", "The strongest bonds set the cubic forces' share, which says little of a loosely held atom.", "The carriers' medians are weighted by the heat that each mode carries, and that of the free path needn't be the product of the other two. These medians follow whichever modes still carry the heat, so more scattering can raise them.", "The carriers' speed along a direction is only its part that way, and the figures that name no direction are of the mean.", "Branches are counted from the lowest at each wavevector.", "The phonons' mesh has 2,142 wavevectors, and a listed mode's share of the heat is that of all its equivalent wavevectors together. The modes nearest Γ also stand for the longer waves that the mesh misses, so their shares, and those of the lowest frequencies, depend on the mesh.", "Tunnelling between branches is in the conductivity, and is left out of the shares of the heat and of the medians.", "The grains' walls are taken to scatter every phonon. The values by axis within one grain include tunnelling.", "The crystal is taken as perfectly ordered, and any mixing of its elements on one kind of site, as in a solid solution, would usually lower the conductivity, and greatly if their masses differ widely.", "An element's sites are numbered in the order in which the structure lists them.", "Wavevectors q are in the reciprocal axes of the conventional cell.", "The values leave out spin–orbit coupling.", "The remaining notes are on the crystal's structure and ground state.", "The gap in r²SCAN is typically 20 to 30% too narrow, by our tests."], "structure": {"cell": {"a": 6.38, "b": 6.614, "c": 3.063}, "sites": [["Ga", "2a", 0, 0, 0], ["Sb", "2c", 0.5, 0, 0.5], ["O", "4h", 0.1935, 0, 0.5], ["O", "4i", 0, 0.3052, 0]], "relaxed_in": "r²SCAN", "starting_structure": "a calculated one from the Materials Project"}, "values": {"conductivity_W_per_m_K": 33, "conductivity_by_axis_W_per_m_K": {"a": 37, "b": 19, "c": 44}, "isotopically_pure_conductivity_W_per_m_K": 34, "conductivity_in_100_nm_grains_W_per_m_K": 18, "conductivity_by_axis_within_one_100_nm_grain_W_per_m_K": {"a": 18, "b": 11, "c": 26}, "frequency_below_which_heat_is_carried_in_100_nm_grains_cm-1": {"50%": 146, "90%": 314}, "percent_of_heat_by_the_lowest_three_branches_in_100_nm_grains": 64, "lattice_thermal_diffusivity_mm2_per_s": 12, "isochoric_heat_capacity_MJ_per_m3_K": 2.77, "heat_carriers": {"median_free_path_nm": 62, "median_speed_km_per_s": 4.1, "median_lifetime_ps": 14, "percent_of_heat_capacity_that_carries_half_the_heat": 1.8}, "heat_carriers_along_the_best_direction": {"median_speed_km_per_s": 3.7, "median_lifetime_ps": 11, "percent_of_heat_capacity_that_carries_half_the_heat": 1.4}, "heat_carriers_along_the_worst_direction": {"median_speed_km_per_s": 2.7, "median_lifetime_ps": 13, "percent_of_heat_capacity_that_carries_half_the_heat": 1.1}, "frequency_below_which_heat_is_carried_cm-1": {"50%": 111, "90%": 267}, "percent_of_heat_by_frequency_cm-1": {"0 to 50": 14, "50 to 100": 29, "100 to 150": 26, "150 to 200": 13, "200 to 250": 6, "250 to 300": 5, "300 to 350": 3, "over 350": 3}, "percent_of_heat_by_branch": {"1": 25, "2": 25, "3": 27, "4": 5, "5": 5, "6": 3, "7 to 18": 10}, "modes_that_carry_the_most_heat": [{"branch": 3, "at": "q = (0, 0, 1/17)", "equivalent_wavevectors": 2, "frequency_cm-1": 55, "speed_km_per_s": 8.4, "lifetime_ps": 150, "percent_of_heat": 3.4}, {"branch": 3, "at": "q = (1/9, 0, 0)", "equivalent_wavevectors": 2, "frequency_cm-1": 53, "speed_km_per_s": 9.0, "lifetime_ps": 91, "percent_of_heat": 2.0}, {"branch": 2, "at": "q = (1/9, 0, 1/17)", "equivalent_wavevectors": 4, "frequency_cm-1": 46, "speed_km_per_s": 5.3, "lifetime_ps": 130, "percent_of_heat": 1.9}, {"branch": 3, "at": "q = (1/9, 1/7, 0)", "equivalent_wavevectors": 4, "frequency_cm-1": 59, "speed_km_per_s": 7.2, "lifetime_ps": 50, "percent_of_heat": 1.5}, {"branch": 3, "at": "q = (1/9, 1/7, 1/17)", "equivalent_wavevectors": 8, "frequency_cm-1": 80, "speed_km_per_s": 7.3, "lifetime_ps": 28, "percent_of_heat": 1.5}, {"branch": 2, "at": "q = (0, 0, 1/17)", "equivalent_wavevectors": 2, "frequency_cm-1": 27, "speed_km_per_s": 4.2, "lifetime_ps": 260, "percent_of_heat": 1.5}, {"branch": 3, "at": "q = (1/9, 0, 1/17)", "equivalent_wavevectors": 4, "frequency_cm-1": 68, "speed_km_per_s": 7.8, "lifetime_ps": 44, "percent_of_heat": 1.5}, {"branch": 1, "at": "q = (1/9, 0, 0)", "equivalent_wavevectors": 2, "frequency_cm-1": 16, "speed_km_per_s": 2.8, "lifetime_ps": 650, "percent_of_heat": 1.5}], "heat_capacity_weighted_anharmonic_linewidth_percent_of_frequency": 0.93, "cubic_forces_at_classical_thermal_displacements_percent_of_harmonic": 12, "four_phonon_percent_of_heat_carrying_phonons_scattering": 4, "tunnelling_percent_of_conductivity": 1}, "ground_state": {"method": "r²SCAN", "program": "dft", "energy_above_hull_meV_per_atom": 0, "magnetic_order": "none"}, "notes_on_the_results": {"notes": ["The conductivity would be 5% higher without four-phonon scattering, and 1% higher in the relaxation-time approximation.", "Our own correction for the longest sound waves, which phono3py's mesh samples poorly, gives 9% of the conductivity.", "By the fitted force constants, the lowest optical mode at Γ is 139 cm⁻¹, with 100% of its kinetic energy on O (52% on O1 and 48% on O2); and the lowest mode of the waves that double the cell, at the zone-boundary point q = (1, 0, 0), is 97 cm⁻¹, moving the atoms mostly along a, with 53% of its kinetic energy on Sb, 34% on Ga and 13% on O. A mode can be low because its atoms are heavy, so these shares needn't show which atom is held most loosely.", "A separate calculation of its harmonic spectrum, by frozen waves, found no imaginary mode at its own wavevectors."]}, "run_times": {"this_property": ["Drawing of randomly displaced supercells: 2 s on 4 vCPUs (AMD EPYC).", "r²SCAN single point, 158 runs: from 8 s (18 atoms, 3×3×3 k-mesh) to 29 s (30 atoms, 3×3×3 k-mesh) on 4 vCPUs (AMD EPYC), summing to 40 min.", "r²SCAN single point, 2 runs (30 atoms, 48 k-points): 11 to 12 s each on 16 vCPUs (AMD EPYC).", "r²SCAN DFPT permittivity and Born charges with their ground state (6 atoms, 216 k-points, further k-points of its own for the field's response): 21 s on 4 vCPUs (AMD EPYC 9R45).", "phono3py and FourPhonon, phonon Boltzmann transport with three-phonon scattering and randomly sampled four-phonon processes, after a fit of force constants to given forces (6 atoms, 2,142 three-phonon q-points): 3.9 min on 16 vCPUs (AMD EPYC).", "Together these used 3.8 vCPU-hours."]}}